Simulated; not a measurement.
{"formula": "Y3IrAl3SnSi", "space_group": "P-6", "property": "optical response and colour of a metal", "method": {"name": "r²SCAN", "program": "dft", "known_error": "In our tests on 21 metals, its reflectance near 633 nm missed the measured one by 4 percentage points in the median, but by 19 to 28 in copper, TiN and AuAl₂, and in an earlier test by 38 in VN."}, "notes": ["The spectrum is that of independent particles, without local fields or spin–orbit coupling. The free electrons' damping isn't calculated, but taken as 0.1 eV. The transitions between bands are smeared by 0.1 eV, and their lifetimes, which would smooth peaks and dips, are left out.", "A reflectance is a flat surface's at normal incidence, and the colour is that of its mirror reflection in daylight. They and ε are means over polarisations. The film is free-standing and has that mean ε, and the sunlight is AM1.5G. The sphere is far smaller than the wavelength, and a value for a range is a mean over photon energy.", "The lowest plasmon is taken as the first energy at which ε₁ rises through zero with an ε₂ under 2, or under 5 if that zero is sharp. The strongest peak of energy loss can lie far higher. Over 8 eV ε₁ often grazes zero, so the plasmon can be many eV wide, and another zero could have counted. Its energy hasn't been tested against measurement."], "values": {"unscreened_plasma_energy_of_free_electrons_eV": 2.88, "least_unscreened_plasma_energy_over_polarisations_eV": 2.73, "polarisation_of_plasmon_and_onset": "along c", "lowest_plasmon_eV": 15.09, "interband_onset_eV": null, "reflectance_percent": {"450 nm": 50, "550 nm": 49, "633 nm": 49, "650 nm": 49}, "permittivity_at_633_nm": {"ε1": 11, "ε2": 19}, "interband_ε2": {"0.5 eV": 13, "0.75 eV": 6.6, "1 eV": 11, "1.25 eV": 16, "1.5 eV": 17, "2 eV": 19, "3 eV": 16, "5 eV": 8.6}, "colour_CIELAB": {"L*": 75, "a*": 2, "b*": -1, "C*": 2}, "sunlight_absorbed_by_an_opaque_piece_percent": 52, "daylight_through_a_10_nm_film_percent": 22, "width_of_hyperbolic_range_eV": 0.0, "absorption_of_a_small_sphere_in_water_um2_per_um3": {"400 to 700 nm": 10, "700 to 1350 nm": 3.4}, "mean_interband_ε2_from_800_to_2500_nm": 12}, "structure": {"cell": {"a": 7.063, "c": 4.273}, "sites": [["Y", "3j", 0.4144, 0.0117, 0], ["Ir", "1a", 0, 0, 0], ["Al", "3k", 0.2289, 0.2194, 0.5], ["Sn", "1d", "1/3", "2/3", 0.5], ["Si", "1f", "2/3", "1/3", 0.5]], "relaxed_in": "r²SCAN", "starting_structure": "a calculated one from the Open Quantum Materials Database"}, "ground_state": {"method": "r²SCAN", "program": "dft", "energy_above_hull_meV_per_atom": 35, "magnetic_order": "none"}, "notes_on_the_results": {"notes": ["The free electrons' plasma energy is 2.88 eV (2.7 across c and 3.2 along c). The plasmon is given for light polarised along c, where the crystal conducts best. That polarisation's ε₁ first rises through zero at 0.66 eV, but with an ε₂ of 7.0 that is too damped to count as a plasmon. The lowest zero that is sharp, or has little loss, is the plasmon at 15.09 eV.", "Up to 8 eV, the mean ε₂ of the transitions between bands has local peaks of 22 at 1.8 eV and 20 at 3.5 eV. For light polarised along c, the ε₂ of the transitions between bands is already over 1 at 0.3 eV, the lowest energy that is looked at, so no onset is given. A clear window, in which it stays under 1 just above the plasmon, is looked for only where the plasmon lies under 5 eV.", "At 633 nm, depending on the polarisation, it reflects 48% across c and 50% along c, a contrast of 2 points.", "Between 0.5 and 5 eV, a small sphere of it in water absorbs with its most prominent peak at 0.64 eV, where its cross-section for each volume is 6.5 μm² per μm³ and ε is −1.8 + 7.4i for the polarisation that absorbs most. By 5 eV that cross-section has risen further, to 63. The sphere's plasmon needs ε₁ near −3.5 and a small ε₂.", "From 2.87 eV to 3.02 eV, ε₁ is negative for one polarisation and positive for another, and that is the widest of several such stretches. But to count as hyperbolic it has to be larger in size than ε₂ in both, and no such range is 0.05 eV wide. Within that stretch it comes nearest at 2.96 eV, where ε is −0.57 + 19i across c and 9.6 + 13i along c."]}, "run_times": {"this_property": ["r²SCAN single point with independent-particle optics (9 atoms, 360 k-points, 115 bands, k·p interpolation between the k-points): 73 s on 4 vCPUs (AMD EPYC)."]}}